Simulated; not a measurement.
{"step": "Ni(CO)3* → Ni(CO)2* + CO*", "covered_by": "Al(CH3)*, 5 in the cell, or 5.3 a nm²", "face": "NiAl(110)", "about": "Part of a network of reactions for the thermal atomic layer deposition of NiAl on itself. The slab was cut from the crystal at rev-vdW-DF2's lattice (a = 2.881 Å), and is 6.2 Å thick, with its lowest 50% of atoms held and Al and Ni outermost. In rev-vdW-DF2 it had the lowest surface energy of 8 endings of 5 low-index faces that aren't polar, each in its smallest cell, at chemical potentials midway between those of the film's equilibria with its two neighbouring solids. In rev-vdW-DF2's tests of this slab with Cl, CO and an adatom, a finer k-mesh than the energies' moved an energy of adsorption by up to 0.02 eV (1.2%), a wider cell (where the site was the same) by 0.01 eV (1.1%), and more held layers by 0.04 eV (2.9%), where the percentages are of those energies' mean size.", "method": "Plane-wave PAW DFT in our DFT code. rev-vdW-DF2 made the structures and vibrations, from starts that learned potentials proposed, and r²SCAN+rVV10, optB88-vdW and RPBE are single points on those structures. optB88-vdW is close kin to rev-vdW-DF2, so their agreement shows little. RPBE has no dispersion, so it binds large fragments too weakly, to the slab and to each other. A star marks what is adsorbed. Energies are electronic, with no zero-point energy unless they say so. PET-MAD ran with D3 dispersion. The slab is Al32Ni32, with its lowest 32 atoms held, in a cell of 0.94 nm² by 25 Å, with a dipole correction. Its k-mesh is 2×2 shifted for structures and 3×3 for energies, which are extrapolated from a Gaussian smearing of 0.2 eV. Each energy had a search for lower electronic states. rev-vdW-DF2's also tested for a magnet, and the other methods have spin only where it found one. In a bond or a structure the slab's atoms are marked (s) and the layer's (l), and z is from the slab's highest atom under the layer alone. Atoms count as bonded within 1.22 times the sum of their covalent radii plus 0.1 Å, and hollows of different stacking aren't told apart. Wavenumbers are with the slab held still, so by the reduced mass the stretch of a bond to one of its atoms is too low, by up to about half where that atom is much the lighter. The layer is held still too, so the stretch of a heavy atom's bond to one of its light atoms can be several times too low. The layer's copies are spectators, and whatever the equation names is added to them. Every structure has that same count, which stay whole on the slab but are arranged anew, and its energy is taken against the layer alone, as its own search arranged it, which needn't be the lowest way. What is added can squeeze the spectators into the rest of a small cell, which can cost more than on a wide face at this coverage. Only a metal atom that is added, bare or in a complex, may bond to spectators, and not if one of its ligands is their like. Any other bond to one counts as another species, and so as another step. Whether such a layer would form, or last at a process's temperature, isn't tested here. Each reactant and product is at its lowest found, in a cell of its own with the whole layer.", "the_layer_alone_in_rev-vdW-DF2": {"copies_by_their_bonds": {"Al to 2 Al and 2 Ni": 5}, "contacts_of_bonding_length_between_copies": {"Al–Al": 2}}, "search": "The learned potential PET-MAD began 18 scans and 40 guesses with the bonds half made, tried tops in 112 further arrangements of the spectators, and refined the lowest. DFT tried 2 of its lowest paths, and a lower one may exist. Moves between sites, of the spectators too, are taken to be faster than the step.", "known_errors": ["Against 15 barriers of small molecules on Ru, Rh, Ir and NiAl, derived from measurements (three are those of functionals that match molecular beams, one of them RPBE), the mean absolute error was 0.41 eV (46% of the mean size) in rev-vdW-DF2, 0.50 (55%) in r²SCAN+rVV10, 0.35 (39%) in optB88-vdW and 0.16 (18%) in RPBE. On average rev-vdW-DF2 put the 7 from the gas 0.56 eV (77%) too low, the 5 splittings on the surface 0.29 eV (31%) too low and the 3 recombinations 0.28 eV (22%) too high. In rev-vdW-DF2, 29 differences between them of over 0.2 eV (0.87 on average) were 58% off, and 86% had the right sign. So rev-vdW-DF2 missed our pass mark (0.2 eV and 25%, with differences under 50% off and 85% right in sign). RPBE met it. Trends between faces are barely tested. No measured case had a halogen, a precursor or a large ligand, or was on Mo or a silicide.", "In all 26 whole reactions that were checked against tabulated enthalpies (of metal halides, carbonyls and RuO₄), all four methods put the way from the gaseous precursor to the film too far uphill, by a mean 1.6 to 1.9 eV a molecule (47% to 57% of the mean size). Their spread doesn't show this error, and how it's shared among the steps is unknown.", "That check is of clean faces. Among spectators only two values were checked, water's binding among O on Ru and CO's barrier to burning among O on Rh (with 0.44 of a layer, against the measured 0.5), and the mean absolute error was 0.18 eV (20% of the mean size) in rev-vdW-DF2, 0.33 (37%) in r²SCAN+rVV10, 0.18 (21%) in optB88-vdW and 0.27 (30%) in RPBE. These are too few for a pass.", "A lower arrangement may exist. A fragment that is no step's reactant has seldom had such a start.", "Of 161 random states and tops on covered faces, a search twice as long from another seed found one lower by over 0.1 eV for 29 (18%), by 1.12 eV at most, and only a higher one for 25. It found one for 1 of the 2 that had none.", "In 14 random cases with no spin in the narrower cells, VASP's r²SCAN+rVV10 gave the saddles' heights over their two ends within 0.008 eV of this program's on average (1.0% of their mean size), and 0.04 eV at worst."], "outcome": "The top is a saddle that was converged on DFT's forces, with a negative curvature along its mode. DFT relaxations from its two sides gave the structures before and after it. Those could stop at 0.05 eV/Å, so either may be a shelf and no true minimum.", "top_above_the_reactants_eV": {"covered": {"rev-vdW-DF2": 0.3, "r²SCAN+rVV10": 0.33, "optB88-vdW": 0.31, "RPBE": 0.3, "range": "0.03 eV, 10% of their mean size (0.03 eV without RPBE)"}, "clean": {"rev-vdW-DF2": 0.28, "r²SCAN+rVV10": 0.28, "optB88-vdW": 0.28, "RPBE": 0.29}}, "top_above_the_products_eV": {"covered": {"rev-vdW-DF2": 1.08, "r²SCAN+rVV10": 1.08, "optB88-vdW": 1.08, "RPBE": 1.4, "range": "0.32 eV, 28% of their mean size (0.00 eV without RPBE)"}, "clean": {"rev-vdW-DF2": 0.29, "r²SCAN+rVV10": 0.26, "optB88-vdW": 0.32, "RPBE": 0.4}}, "reaction_energy_eV": {"covered": {"rev-vdW-DF2": -0.77, "r²SCAN+rVV10": -0.75, "optB88-vdW": -0.77, "RPBE": -1.1, "range": "0.35 eV, 41% of their mean size (0.02 eV without RPBE)", "signs": "agree"}, "clean": {"rev-vdW-DF2": -0.02, "r²SCAN+rVV10": 0.02, "optB88-vdW": -0.04, "RPBE": -0.12}}, "rise_of_the_top_from_the_clean_face_eV": {"rev-vdW-DF2": 0.23, "r²SCAN+rVV10": 0.24, "optB88-vdW": 0.16, "RPBE": 0.95, "range": "0.79 eV, 200% of their mean size (0.08 eV without RPBE)", "signs": "agree"}, "rates": {"about": "By transition-state theory, at kT/h over the highest in free energy of the top and the two sides, with no tunnelling, diffusion or count of equivalent paths. Where two fragments meet, a constant is per site, and is to be multiplied by both coverages. The adsorbate's atoms vibrate harmonically on a rigid slab, with imaginary modes and those under 50 cm⁻¹ raised to that, which understates the entropy of what is loosely bound. They leave out the layer's own vibrations and the entropy of its arrangements.", "°C": [200, 300, 400], "forward": {"rev-vdW-DF2_zero_point_change_to_the_top_eV": -0.03, "rev-vdW-DF2_prefactor_over_the_top_at_300_°C_per_s": "8.0e+12", "log10_rate_constant_per_s": {"rev-vdW-DF2": [9.9, 10.5, 10.9], "r²SCAN+rVV10": [9.6, 10.2, 10.7], "optB88-vdW": [9.9, 10.4, 10.8], "RPBE": [10.0, 10.5, 10.9], "range": [0.4, 0.3, 0.2], "range_without_RPBE": [0.3, 0.3, 0.2]}}, "backward": {"rev-vdW-DF2_zero_point_change_to_the_top_eV": -0.02, "rev-vdW-DF2_prefactor_over_the_top_at_300_°C_per_s": "2.7e+12", "log10_rate_constant_per_s": {"rev-vdW-DF2": [1.1, 3.1, 4.5], "r²SCAN+rVV10": [1.1, 3.1, 4.5], "optB88-vdW": [1.1, 3.1, 4.5], "RPBE": [-2.3, 0.3, 2.1], "range": [3.4, 2.8, 2.4], "range_without_RPBE": [0.0, 0.0, 0.0]}}}, "in_rev-vdW-DF2": {"apart": {"Ni(CO)3*": "Ni to 2 Al and 2 Ni; C to 1 Ni; Ni to a spectator's Al", "Ni(CO)2*": "Ni to 2 Al and 2 Ni; C to 1 Ni; Ni to a spectator's Al (×2)", "CO*": "C to 1 Ni"}, "along_the_path": {"before": {"eV_against_the_top_on_the_structures_mesh": -0.31, "parting_Ni1–C4_Å": 1.99, "bonded": "Ni to 2 Al and 2 Ni; C to 1 Ni; Ni to a spectator's Al"}, "top": {"eV_against_the_top_on_the_structures_mesh": 0.0, "parting_Ni1–C4_Å": 2.73, "bonded": "Ni to 2 Al and 2 Ni; C to 1 Al and 2 Ni; Ni to a spectator's Al"}, "after": {"eV_against_the_top_on_the_structures_mesh": -0.06, "parting_Ni1–C4_Å": 3.02, "bonded": "Ni to 2 Al and 2 Ni; C to 1 Al and 2 Ni; Ni to a spectator's Al"}}, "at_the_top": {"bonds_to_the_slab_Å": {"Ni1–Ni(s)": [2.5, 2.53], "Ni1–Al(s)": [2.54, 2.6], "C4–Ni(s)": [1.79, 2.31], "C4–Al(s)": [2.49]}, "own_bonds_Å": {"Ni1–C2": 1.77, "C2–O3": 1.16, "C4–O5": 1.19, "Ni1–C6": 1.76, "C6–O7": 1.16}, "bader_charge_e": -1.42, "bader_charges_e": {"Ni1": -0.23, "C2": 0.82, "O3": -1.12, "C4": 0.55, "O5": -1.13, "C6": 0.84, "O7": -1.14}, "work_function_eV": {"the_layer_alone": 4.17, "with_it": 4.59}, "wavenumbers_cm-1": "136i 55 81 92 94 112 114 148 161 235 295 345 356 411 419 482 502 527 1745 1937 1961", "to_the_nearest_spectators_Å": ["Ni1–Al(l) 2.57", "O5–Al(l) 2.99", "C6–Al(l) 3.34"], "structure_Å": "Ni1 0.00 0.00 1.69; C2 -1.26 0.76 2.67; O3 -1.93 1.18 3.52; C4 -1.68 -2.13 1.39; O5 -2.01 -2.26 2.53; C6 0.92 -0.85 2.93; O7 1.40 -1.30 3.89; Al(s) -1.57 1.03 -0.02; Al(s) 1.59 -1.21 0.03; Ni(s) 0.92 1.15 -0.32; Ni(s) -0.96 -1.49 -0.12; Al(s) -3.40 -1.32 -0.23; Ni(s) -2.44 -3.68 -0.14; Al(l) 1.51 2.09 1.79; Al(l) -3.14 -4.93 1.81; Al(l) 3.55 -2.60 1.85"}}, "doubts": ["Some of these results are doubtful; see the notes after them."], "notes_on_the_results": {"doubts": ["In rev-vdW-DF2 the minimum just after the top is shallow, and lies about 1.02 eV above the products' own states. The way on from there wasn't followed, so the barrier may be too low."]}, "run_times": ["a search for a fragment's layers with the learned potential PET-MAD (119 atoms): 1,716 s on 16 vCPUs (AMD EPYC).", "anneals by molecular dynamics, and relaxations with a learned potential, and not DFT (89 atoms): 105 s on one shared H100.", "relaxations with a learned potential, and not DFT (89 atoms): 1 s on one shared H100.", "rev-vdW-DF2 relaxation of a slab in our DFT code, 5 runs (89 atoms): 100 to 159 s each on 16 vCPUs (AMD EPYC).", "rev-vdW-DF2 single point on a slab in our DFT code, with a search for lower electronic states, 3 runs (89 to 96 atoms): 42 to 504 s each on 16 vCPUs (AMD EPYC, Intel Xeon).", "a search for a fragment's poses with the learned potential PET-MAD (71 atoms): 663 s on 16 vCPUs (AMD EPYC).", "a search for a step's saddles with the learned potential PET-MAD, 2 runs (71 to 96 atoms): 1,011 to 2,779 s each on 16 vCPUs (AMD EPYC, Intel Xeon).", "a search for a fragment's poses among spectators with the learned potential PET-MAD (96 atoms): 600 s on 16 vCPUs (Intel Xeon).", "rev-vdW-DF2 search for a saddle and its ends in our DFT code, with the learned potential PET-MAD choosing the steps (96 atoms): 1,594 s on 16 vCPUs (Intel Xeon).", "r²SCAN+rVV10 single point on a slab in our DFT code, with a search for lower electronic states, 2 runs (89 to 96 atoms): 118 to 151 s each on 16 vCPUs (AMD EPYC, Intel Xeon).", "optB88-vdW single point on a slab in our DFT code, with a search for lower electronic states, 2 runs (89 to 96 atoms): 30 to 50 s each on 16 vCPUs (AMD EPYC).", "RPBE single point on a slab in our DFT code, with a search for lower electronic states, 2 runs (89 to 96 atoms): 21 to 48 s each on 16 vCPUs (AMD EPYC).", "rev-vdW-DF2 force constants of an adsorbate by finite differences in our DFT code, 2 runs (96 atoms): 184 to 259 s each on 16 vCPUs (AMD EPYC)."]}